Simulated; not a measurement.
{"formula": "Cu4SnP10", "space_group": "R3m", "property": "electric field gradients and quadrupole couplings", "method": {"name": "r²SCAN", "program": "dft", "known_error": "In our tests on 74 crystals, 83 quadrupole couplings of various elements lay typically 10% from the measured ones, and within 25% four times in five, though small ones can be far off."}, "notes": ["The gradients are for atoms at rest. Vzz is the tensor's principal value of largest size. A coupling is the size of eQVzz/h, for the isotope's tabulated quadrupole moment Q (Stone, IAEA, INDC(NDS)-0833, 2021). A site's number counts its element's sites in the structure's order.", "Spin–orbit coupling is left out, which can move the gradients at and beside Sn. In our tests it moved some heavy elements' by next to nothing, and Bi's in Bi₂Se₃ by over half."], "values": {"sites": {"Cu1": {"Vzz_1e21_V_per_m2": -0.79, "asymmetry": 0.0, "Vzz_axis": "along c (towards a neighbouring P)", "isotope": "63Cu", "quadrupole_coupling_size_MHz": 4.19, "highest_NQR_line_MHz": 2.09}, "Cu2": {"Vzz_1e21_V_per_m2": 7.63, "asymmetry": 0.23, "Vzz_axis": "at 73° to its shortest bond (to P)", "isotope": "63Cu", "quadrupole_coupling_size_MHz": 40.6, "highest_NQR_line_MHz": 20.5}, "Sn": {"Vzz_1e21_V_per_m2": -11.2, "asymmetry": 0.0}, "P1": {"Vzz_1e21_V_per_m2": -7.61, "asymmetry": 0.0}, "P2": {"Vzz_1e21_V_per_m2": -9.18, "asymmetry": 0.75}, "P3": {"Vzz_1e21_V_per_m2": -7.78, "asymmetry": 0.15}, "P4": {"Vzz_1e21_V_per_m2": -7.32, "asymmetry": 0.75}}}, "structure": {"cell": {"a": 7.276, "c": 17.762}, "sites": [["Cu", "3a", 0, 0, 0], ["Cu", "9b", 0.1632, 0.8368, 0.2067], ["Sn", "3a", 0, 0, 0.4279], ["P", "3a", 0, 0, 0.873], ["P", "9b", 0.1631, 0.8369, 0.832], ["P", "9b", 0.1646, 0.8354, 0.7092], ["P", "9b", 0.1713, 0.8287, 0.3326]], "relaxed_in": "r²SCAN", "starting_structure": "a calculated one from the Materials Project"}, "ground_state": {"method": "r²SCAN", "program": "dft", "energy_above_hull_meV_per_atom": 0, "magnetic_order": "none"}, "notes_on_the_results": {"notes": ["By Löwdin's projections, Cu1's d orbitals hold 9.72 electrons, and dxy + dx²−y² − (dxz + dyz)/2 − dz² is −0.01, with z along the axis of Vzz; Cu2's d orbitals hold 9.74 electrons, and dxy + dx²−y² − (dxz + dyz)/2 − dz² is −0.06, with z along the axis of Vzz. These counts move charge from anions to cations, so they compare only between sites with like neighbours, and to about 0.03 electron. A positive imbalance makes Vzz more positive, but uneven p orbitals, which aren't counted, often outweigh it.", "The remaining notes are on the crystal's structure and ground state.", "At its size, the gap in r²SCAN is typically 20 to 40% too narrow, by our tests, and can be under half the real one."]}, "run_times": {"this_property": ["r²SCAN single point with electric field gradients (15 atoms, 5×5×5 k-mesh): 11 s on 4 vCPUs (AMD EPYC).", "r²SCAN single point (15 atoms, 5×5×5 k-mesh): 14 s on 4 vCPUs (AMD EPYC).", "Together these used 1.7 vCPU-minutes."]}}